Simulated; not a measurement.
{"formula": "CaMnGe2O6", "space_group": "C2/c", "property": "electric field gradients and quadrupole couplings", "method": {"name": "r²SCAN+U (U = 1.7 eV on Mn)", "program": "dft", "known_error": "In our tests on 74 crystals, none a known magnet or with a U, 83 quadrupole couplings lay typically 10% from the measured ones, but small ones can be far off, and in four salts with nearly degenerate d orbitals Fe's Mössbauer splittings were mostly 1.6 to 3 times too large."}, "notes": ["The gradients are for atoms at rest. Vzz is the tensor's principal value of largest size. A coupling is the size of eQVzz/h, for the isotope's tabulated quadrupole moment Q (Stone, IAEA, INDC(NDS)-0833, 2021). A site's number counts its element's sites in the structure's order.", "The gradients are those of the magnetic state, whose order, uneven filling of the orbitals or slight distortion can give a site a gradient or an asymmetry that the structure's symmetry forbids. Where it makes a site's atoms differ, the largest is given. An NQR line leaves out the hyperfine field of that order, which would split it.", "The remaining notes are on the crystal's structure and ground state.", "In our tests on oxides of divalent Mn or Ni, the gap in r²SCAN with a U was mostly too narrow, by up to 1.8 eV.", "r²SCAN+U can choose the wrong magnetic order, or give one to a crystal that really has none."], "values": {"sites": {"Ca": {"Vzz_1e21_V_per_m2": -3.1, "asymmetry": 0.78, "isotope": "43Ca", "quadrupole_coupling_size_MHz": 3.06, "highest_NQR_line_MHz": 0.612}, "Mn": {"Vzz_1e21_V_per_m2": 0.62, "asymmetry": 0.03, "Vzz_axis": "at 69° to its shortest bond (to O)", "isotope": "55Mn", "quadrupole_coupling_size_MHz": 4.93, "highest_NQR_line_MHz": 1.48}, "Ge": {"Vzz_1e21_V_per_m2": -11.5, "asymmetry": 0.57, "isotope": "73Ge", "quadrupole_coupling_size_MHz": 54.7, "highest_NQR_line_MHz": 8.88}, "O1": {"Vzz_1e21_V_per_m2": 9.93, "asymmetry": 0.18, "isotope": "17O", "quadrupole_coupling_size_MHz": 6.15, "highest_NQR_line_MHz": 1.83}, "O2": {"Vzz_1e21_V_per_m2": 10.3, "asymmetry": 0.1, "isotope": "17O", "quadrupole_coupling_size_MHz": 6.35, "highest_NQR_line_MHz": 1.9}, "O3": {"Vzz_1e21_V_per_m2": 10.0, "asymmetry": 0.58, "isotope": "17O", "quadrupole_coupling_size_MHz": 6.2, "highest_NQR_line_MHz": 1.76}}}, "structure": {"cell": {"a": 10.294, "b": 9.107, "c": 5.465, "beta": 104.16}, "sites": [["Ca", "4e", 0, 0.1938, 0.25], ["Mn", "4e", 0, 0.5909, 0.25], ["Ge", "8f", 0.2139, 0.098, 0.7667], ["O", "8f", 0.1133, 0.4033, 0.1426], ["O", "8f", 0.1338, 0.2569, 0.6477], ["O", "8f", 0.1432, 0.0324, 0.0171]], "relaxed_in": "r²SCAN+U (U = 1.7 eV on Mn)", "starting_structure": "a calculated one from the Materials Project"}, "ground_state": {"method": "r²SCAN+U", "program": "dft", "energy_above_hull_meV_per_atom": 0, "magnetic_order": "antiferromagnetic"}, "notes_on_the_results": {"notes": ["By Löwdin's projections, Mn's d orbitals hold 5.22 electrons, and dxy + dx²−y² − (dxz + dyz)/2 − dz² is +0.01, with z along the axis of Vzz. These counts move charge from anions to cations, so they compare only between sites with like neighbours, and to about 0.03 electron. A positive imbalance makes Vzz more positive, but uneven p orbitals, which aren't counted, often outweigh it.", "The remaining notes are on the crystal's structure and ground state.", "The crystal's relaxation began in space group P2_1/c with 40 atoms in the primitive cell, and ended within 0.03 Å of the higher symmetry of space group C2/c."]}, "run_times": {"this_property": ["r²SCAN+U single point with electric field gradients (40 atoms, 72 k-points, spin-polarised): 2.8 min on 16 vCPUs (Intel Xeon).", "r²SCAN+U single point (40 atoms, 72 k-points, spin-polarised): 2.9 min on 16 vCPUs (Intel Xeon).", "Together these used 91 vCPU-minutes."]}}